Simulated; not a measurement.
{"formula": "Sc3TiAl8", "space_group": "R3m", "property": "electric field gradients and quadrupole couplings", "method": {"name": "r²SCAN", "program": "dft", "known_error": "In our tests on 74 crystals, none a known magnet or with a U, 83 quadrupole couplings lay typically 10% from the measured ones, but small ones can be far off, and in four salts with nearly degenerate d orbitals Fe's Mössbauer splittings were mostly 1.6 to 3 times too large."}, "notes": ["The gradients are for atoms at rest. Vzz is the tensor's principal value of largest size. A coupling is the size of eQVzz/h, for the isotope's tabulated quadrupole moment Q (Stone, IAEA, INDC(NDS)-0833, 2021). A site's number counts its element's sites in the structure's order.", "The gradients are those of the magnetic state, whose order, uneven filling of the orbitals or slight distortion can give a site a gradient or an asymmetry that the structure's symmetry forbids. Where it makes a site's atoms differ, the largest is given. An NQR line leaves out the hyperfine field of that order, which would split it."], "caution": "Some of these results are doubtful; see the notes after them.", "values": {"sites": {"Sc1": {"Vzz_1e21_V_per_m2": 0.25, "asymmetry": 0.0, "isotope": "45Sc", "quadrupole_coupling_size_MHz": 1.35, "highest_NQR_line_MHz": 0.29}, "Sc2": {"Vzz_1e21_V_per_m2": -0.15, "asymmetry": 0.0, "isotope": "45Sc", "quadrupole_coupling_size_MHz": 0.818, "highest_NQR_line_MHz": 0.175}, "Sc3": {"Vzz_1e21_V_per_m2": -0.38, "asymmetry": 0.0, "isotope": "45Sc", "quadrupole_coupling_size_MHz": 2.05, "highest_NQR_line_MHz": 0.438}, "Ti": {"Vzz_1e21_V_per_m2": -0.09, "asymmetry": 0.0, "isotope": "49Ti", "quadrupole_coupling_size_MHz": 0.51, "highest_NQR_line_MHz": 0.109}, "Al1": {"Vzz_1e21_V_per_m2": 0.14, "asymmetry": 0.0, "Vzz_axis": "along c", "isotope": "27Al", "quadrupole_coupling_size_MHz": 0.494, "highest_NQR_line_MHz": 0.148}, "Al2": {"Vzz_1e21_V_per_m2": 0.72, "asymmetry": 0.0, "Vzz_axis": "along c", "isotope": "27Al", "quadrupole_coupling_size_MHz": 2.55, "highest_NQR_line_MHz": 0.764}, "Al3": {"Vzz_1e21_V_per_m2": 0.41, "asymmetry": 0.76, "Vzz_axis": "at 32° to its shortest bond (to Al)", "isotope": "27Al", "quadrupole_coupling_size_MHz": 1.45, "highest_NQR_line_MHz": 0.398}, "Al4": {"Vzz_1e21_V_per_m2": 0.44, "asymmetry": 0.79, "Vzz_axis": "at 44° to its shortest bond (to Al)", "isotope": "27Al", "quadrupole_coupling_size_MHz": 1.55, "highest_NQR_line_MHz": 0.424}}}, "structure": {"cell": {"a": 5.287, "c": 25.936}, "sites": [["Sc", "3a", 0, 0, 0], ["Sc", "3a", 0, 0, 0.1259], ["Sc", "3a", 0, 0, 0.5025], ["Ti", "3a", 0, 0, 0.6259], ["Al", "3a", 0, 0, 0.3134], ["Al", "3a", 0, 0, 0.8135], ["Al", "9b", 0.1664, 0.8336, 0.898], ["Al", "9b", 0.1672, 0.8328, 0.3956]], "relaxed_in": "r²SCAN", "starting_structure": "a calculated one from the Alexandria database"}, "ground_state": {"method": "r²SCAN", "program": "dft", "energy_above_hull_meV_per_atom": 30, "magnetic_order": "ferromagnetic", "kind_of_order_is_decided_in_this_method": false}, "notes_on_the_results": {"notes": ["By Löwdin's projections, Al2's p orbital along the axis of Vzz holds 0.69 electrons, and the two across it 0.89 each on average; Al3's p orbital along the axis of Vzz holds 0.70 electrons, and the two across it 0.88 each on average; Al4's p orbital along the axis of Vzz holds 0.70 electrons, and the two across it 0.88 each on average. These counts move charge from anions to cations, so they compare only between sites with like neighbours, and to about 0.03 electron. In our tests such counts followed large changes of a gradient, but not always those of about 10%.", "At Sc1, Sc2, Sc3 and Ti, a coarser mesh of k-points may change the gradient by up to a quarter, or by 0.04 × 10²¹ V/m² where it is small.", "The remaining notes are on the crystal's structure and ground state.", "The magnetic order is undecided, since the lowest states are too close to rank with confidence. DFT often gives a metal weak moments that the real one lacks, so this one's may not be real."]}, "run_times": {"this_property": ["r²SCAN single point with electric field gradients, 2 runs (12 atoms, spin-polarised): 23 s (500 k-points) and 37 s (864 k-points) on 16 vCPUs (AMD EPYC).", "r²SCAN single point (12 atoms, 512 k-points, spin-polarised): 39 s on 16 vCPUs (AMD EPYC).", "Together these used 26 vCPU-minutes."]}}